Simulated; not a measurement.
{"formula": "PuB12", "space_group": "Fm-3m", "property": "Bader charges", "method": {"name": "r²SCAN, with Bader's analysis of the density", "program": "our DFT code", "known_error": "In our tests on over 100 crystals, our DFT code's and VASP's mean charges of an element differed by 0.01 e in the median, and by about 0.3 e at most, in perchlorates, where our DFT code's match a calculation with all the electrons."}, "notes": ["A Bader charge is not an oxidation state: in a salt it's usually smaller, and in an alloy it also counts how the atoms share the space.", "Our own script averages the atoms' charges, and gives any maximum of the density on a bond between two like atoms of a non-metal or metalloid to those atoms.", "The values leave out spin–orbit coupling.", "The remaining notes are on the crystal's structure and ground state.", "A partly filled 5f shell has several states in r²SCAN, and a calculation can end in one that is up to 0.1 eV per atom above the lowest, with another gap and another ranking of the magnetic orders.", "r²SCAN can choose the wrong magnetic order, or give one to a crystal that really has none."], "caution": "The crystal's structure or ground state is in some doubt; see the notes after the results.", "values": {"mean_charges_e": {"Pu": 1.67, "B": -0.14}, "mean_basin_volumes_Å3": {"Pu": 15.8, "B": 7.4}}, "structure": {"cell": {"a": 7.476}, "sites": [["Pu", "4a", 0, 0, 0], ["B", "48i", 0.5, 0.1691, 0.1691]], "relaxed_in": "r²SCAN", "starting_structure": "a calculated one from the Materials Project"}, "ground_state": {"method": "r²SCAN", "program": "our DFT code", "energy_above_hull_meV_per_atom": 0, "magnetic_order": "antiferromagnetic"}, "notes_on_the_results": {"notes": ["The remaining notes are on the crystal's structure and ground state.", "The ground state's moments on plutonium are the spins alone, without the orbital moments that spin–orbit coupling brings. The real moments on plutonium, and their order, may be quite different, or they may vanish.", "In r²SCAN, a gap as narrow as this crystal's is often half the real one, or less."]}, "run_times": {"this_property": ["Our DFT code, r²SCAN single point with Bader charges (52 atoms, 98 k-points, spin-polarised): 33 s on 16 vCPUs (AMD EPYC)."]}}